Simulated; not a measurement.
{"formula": "V6Ga5", "space_group": "P6_3/mmc", "property": "magnetic ground state among collinear orders", "method": {"name": "r²SCAN", "program": "dft", "known_error": "On metals of V to Ni other than oxides and halides in our tests, it told rightly whether a magnet has a net moment or is an antiferromagnet in 82 of 96, made strong magnets' net moments 14% too large on average, and gave moments to 13 of 22 that have no magnetic order. Its competing phases and elements may have used one too. Put on one zero, their energies agreed within 0.13 meV per atom in nine of ten, but about one magnetic run in fifty ended in another state."}, "notes": ["The moments are spins alone, and a site's is that within a sphere whose radius is about 0.4 of its atom's shortest bond.", "A label such as V1 counts that element's sites, in the structure's order.", "Moments that are too large can reverse the polarisation's sign, as they do in iron.", "In our tests r²SCAN made most magnetic metals' net moments too large, a few by over half. A weak moment can be several times too large, and even a large one may not be real."], "caution": "Some of these results are doubtful; see the notes after them.", "structure": {"cell": {"a": 8.443, "c": 5.105}, "sites": [["V", "6g", 0.5, 0, 0], ["V", "6h", 0.1565, 0.313, 0.25], ["Ga", "2a", 0, 0, 0], ["Ga", "2c", "1/3", "2/3", 0.25], ["Ga", "6h", 0.7964, 0.5928, 0.25]], "relaxed_in": "r²SCAN", "starting_structure": "a calculated one from the Materials Project"}, "values": {"magnetic_order": "ferrimagnetic", "kind_of_order_is_decided_in_this_method": false, "net_moment_μB_per_formula_unit": 0.41, "magnetisation_T": 0.031, "site_moments_μB": {"V1": 0.27, "V2": [0.88, -1.21]}, "spin_polarisation_at_fermi_level_percent": -13, "list_of_orders": [{"order": "the ground state's order (spins opposed in half of the V1–V2 pairs at 2.81 Å and all of the V2–V2 pairs at 3.41 Å)", "energy_meV_per_magnetic_atom": -15.2}, {"order": "spins opposed in all of the V2–V2 pairs at 3.41 Å (1.0 μB on only half of the V)", "energy_meV_per_magnetic_atom": -14.3}, {"order": "spins opposed in all of the V1–V2 pairs at 2.81 Å and none of the V2–V2 pairs at 3.41 Å", "energy_meV_per_magnetic_atom": -10.5}, {"order": "no moments", "energy_meV_per_magnetic_atom": 0}]}, "ground_state": {"method": "r²SCAN", "program": "dft", "energy_above_hull_meV_per_atom": 32}, "notes_on_the_results": {"notes": ["By their coarse meshes of k-points, the list's energies can be several meV off.", "The polarisation is averaged over about 0.1 eV, and is negative since it favours the minority spin.", "The magnetic order is undecided, since the lowest states are too close to rank with confidence. One of them has opposed spins and no net moment, and the values are for another. Spins are opposed in all of the V2–V2 pairs at 3.43 Å and in none at 3.96 Å.", "This is the lowest state found from 41 collinear starts. The list's distances and energies, per magnetic atom, are from rougher runs with fewer k-points, on the structure relaxed from parallel spins. With the two compared states relaxed and with the full k-points, this state lies 18.2 meV per magnetic atom below the state without moments. The list leaves out further states, from −9.1 up. The atoms that count as magnetic here are half of the V.", "In its magnetic order, a distortion shifts atoms by up to 0.01 Å, which is averaged out in the structure that is given."]}}